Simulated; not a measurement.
{"formula": "LaGa3Ge", "space_group": "Cmcm", "property": "optical response and colour of a metal", "method": {"name": "r²SCAN", "program": "dft", "known_error": "In our tests on 21 metals, its reflectance near 633 nm missed the measured one by 4 percentage points in the median, but by 19 to 28 in copper, TiN and AuAl₂, and in an earlier test by 38 in VN."}, "notes": ["The spectrum is that of independent particles, without local fields or spin–orbit coupling. The free electrons' damping isn't calculated, but taken as 0.1 eV. The transitions between bands are smeared by 0.1 eV, and their lifetimes, which would smooth peaks and dips, are left out.", "A reflectance is a flat surface's at normal incidence, and the colour is that of its mirror reflection in daylight. They and ε are means over polarisations. The film is free-standing and has that mean ε, and the sunlight is AM1.5G. The sphere is far smaller than the wavelength, and a value for a range is a mean over photon energy. The dip is the lowest clear local minimum from 390 to 750 nm, and its place is only rough.", "r²SCAN misplaces the f levels of La, so the transitions from or to them are unreliable.", "The lowest plasmon is taken as the first energy at which ε₁ rises through zero with an ε₂ under 2, or under 5 if that zero is sharp. The strongest peak of energy loss can lie far higher. Over 8 eV ε₁ often grazes zero, so the plasmon can be many eV wide, and another zero could have counted. Its energy hasn't been tested against measurement."], "values": {"unscreened_plasma_energy_of_free_electrons_eV": 5.01, "least_unscreened_plasma_energy_over_polarisations_eV": 4.48, "polarisation_of_plasmon_and_onset": "along c", "lowest_plasmon_eV": 13.39, "interband_onset_eV": null, "reflectance_percent": {"450 nm": 61, "550 nm": 65, "633 nm": 68, "650 nm": 68}, "permittivity_at_633_nm": {"ε1": -12, "ε2": 27}, "dip_in_reflectance": {"wavelength_nm": 420, "reflectance_percent": 61}, "interband_ε2": {"0.5 eV": 86, "0.75 eV": 60, "1 eV": 58, "1.25 eV": 46, "1.5 eV": 38, "2 eV": 26, "3 eV": 19, "5 eV": 7.0}, "plasmonic_quality_−ε1/ε2_at_633_nm": 0.44, "colour_CIELAB": {"L*": 84, "a*": 1, "b*": 3, "C*": 4}, "sunlight_absorbed_by_an_opaque_piece_percent": 31, "daylight_through_a_10_nm_film_percent": 17, "width_of_hyperbolic_range_eV": 0.0, "absorption_of_a_small_sphere_in_water_um2_per_um3": {"400 to 700 nm": 12, "700 to 1350 nm": 3.2}, "mean_interband_ε2_from_800_to_2500_nm": 55}, "structure": {"cell": {"a": 6.023, "b": 11.247, "c": 6.2}, "sites": [["La", "4c", 0, 0.2449, 0.25], ["Ga", "4c", 0, 0.6096, 0.25], ["Ga", "8e", 0.2236, 0, 0], ["Ge", "4c", 0, 0.8341, 0.25]], "relaxed_in": "r²SCAN", "starting_structure": "a calculated one from the Alexandria database"}, "ground_state": {"method": "r²SCAN", "program": "dft", "energy_above_hull_meV_per_atom": 97, "magnetic_order": "none"}, "notes_on_the_results": {"notes": ["The free electrons' plasma energy is 5.01 eV (4.6 along a, 4.5 along b and 5.8 along c). The plasmon is given for light polarised along c, where the crystal conducts best. With the transitions between bands, the lowest plasmon lies at 13.39 eV, where that polarisation's ε₁ rises through zero and ε₂, with the free electrons' part, is 0.29.", "For light polarised along c, the ε₂ of the transitions between bands is already over 1 at 0.3 eV, the lowest energy that is looked at, so no onset is given. A clear window, in which it stays under 1 just above the plasmon, is looked for only where the plasmon lies under 5 eV.", "At 633 nm, depending on the polarisation, it reflects 65% along a, 72% along b and 66% along c, a contrast of 7 points.", "The absorption of a small sphere of it in water has no strong, clear peak between 0.5 and 5 eV, but rises to 62 μm² per μm³ by 5 eV. The sphere's plasmon needs ε₁ near −3.5 and a small ε₂.", "From 0.81 eV to 0.99 eV, ε₁ is negative for one polarisation and positive for another. But to count as hyperbolic it has to be larger in size than ε₂ in both, and no such range is 0.05 eV wide. Within that stretch it comes nearest at 0.88 eV, where ε is 1.9 + 54i along a, −20 + 72i along b and −25 + 63i along c."]}, "run_times": {"this_property": ["r²SCAN single point with independent-particle optics (10 atoms, 300 k-points, 149 bands, k·p interpolation between the k-points): 2.4 min on 4 vCPUs (AMD EPYC)."]}}